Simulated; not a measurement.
{"formula": "Ti2NiAu", "space_group": "P4mm", "property": "relaxed structure and formation energy", "method": {"name": "r²SCAN", "program": "our DFT code", "known_error": "On alloys and other crystals with few anions or none in our tests, it missed measured formation enthalpies by 0.05 eV per atom and volumes by 1.5% on average. Its competing phases and elements may have used any of our builds. Put on one zero, their energies agreed within 0.13 meV per atom in nine of ten, but about one magnetic run in fifty ended in another state."}, "notes": ["A learned potential took the relaxation's first steps, and DFT finished it. No distortion of lower symmetry was looked for, except any that an order of spins or orbitals brings, so the crystal may be unstable against one.", "The values with spin–orbit coupling rest on a further run, with no atom moved. All the others leave it out. In our tests on six compounds, our DFT code and VASP differed by 0.01 eV per atom on average in the coupling's effect on the formation energy.", "The hull is built from a list of measured and predicted phases of these elements, in the same method. Most of those were relaxed by a learned potential and then loosely by DFT, which in a few left the potential's cell as it was.", "In our tests the cohesive energies of 22 transition metals missed by 0.4 eV per atom on average, and a compound carries its elements' errors in proportion.", "The states at the Fermi level are averaged over about 0.1 eV.", "A label such as Ti1 counts that element's sites, in the structure's order.", "The formation energy is relative to ω-Ti (lower in r²SCAN than its usual form), ferromagnetic fcc Ni and fcc Au.", "Our list of phases has no other structure of this formula, so none was compared."], "structure": {"cell": {"a": 3.166, "c": 6.023}, "sites": [["Ti", "1a", 0, 0, 0], ["Ti", "1b", 0.5, 0.5, 0.286], ["Ni", "1a", 0, 0, 0.4801], ["Au", "1b", 0.5, 0.5, 0.7454]], "relaxed_in": "r²SCAN", "before_relaxation": {"source": "a calculated one from the Open Quantum Materials Database", "space_group": "P4mm", "cell": {"a": 3.179, "c": 6.062}, "sites": [["Ti", "1a", 0, 0, 0], ["Ti", "1b", 0.5, 0.5, 0.2788], ["Ni", "1a", 0, 0, 0.4725], ["Au", "1b", 0.5, 0.5, 0.7424]]}}, "values": {"formation_energy_eV_per_atom": -0.369, "energy_above_hull_meV_per_atom": 83, "cohesive_energy_eV_per_atom": 4.73, "band_gap_eV": 0.0, "states_at_fermi_level_per_eV_per_atom": 0.64, "unenhanced_sommerfeld_coefficient_mJ_per_K2_per_mol_of_atoms": 1.52, "density_g_per_cm3": 9.66, "volume_Å3_per_atom": 15.09, "magnetic_order": "none", "formation_energy_with_spin_orbit_eV_per_atom": -0.386, "band_gap_with_spin_orbit_eV": 0.0, "states_at_fermi_level_with_spin_orbit_per_eV_per_atom": 0.65, "dimensions_of_bonding": 3, "is_polar": true, "nearest_neighbours_Å": {"Ti–Ni": 2.53, "Ti–Au": 2.71}, "neighbours": {"Ti1": "4 Au at 2.71 Å, 8 Ti (4 at 2.82 and 4 at 3.17 Å) and 2 Ni at 2.89 and 3.13 Å", "Ti2": "4 Ni at 2.53 Å, 2 Au at 2.77 and 3.26 Å and 8 Ti (4 at 2.82 and 4 at 3.17 Å)", "Ni": "6 Ti (4 at 2.53, 1 at 2.89 and 1 at 3.13 Å) and 4 Au at 2.75 Å", "Au": "6 Ti (4 at 2.71, 1 at 2.77 and 1 at 3.26 Å), 4 Ni at 2.75 Å and 4 Au at 3.17 Å"}, "shortest_distances_of_other_pairs_Å": {"Ni–Ni": 3.17}, "lowest_mixture_of_other_formulas": [{"formula": "Ti2Ni2Au", "space_group": "P4/mbm", "share_of_atoms": 0.625, "formation_energy_eV_per_atom": -0.473, "structure_is_from": "Alexandria"}, {"formula": "Ti3Au", "space_group": "Pm-3n", "share_of_atoms": 0.25, "formation_energy_eV_per_atom": -0.387, "structure_is_from": "the Materials Project"}, {"formula": "TiAu", "space_group": "Pmma", "share_of_atoms": 0.125, "formation_energy_eV_per_atom": -0.478, "structure_is_from": "the Materials Project"}], "energy_above_that_mixture_meV_per_atom": 83}, "notes_on_the_results": {"notes": ["No lower state came from starting with parallel or opposed spins."]}, "run_times": {"relaxation_and_ground_state": ["The learned potential PET-OMat, first guess at the structure, which DFT may not use (4 atoms): 8 s on 4 vCPUs (AMD EPYC).", "Our DFT code, r²SCAN single point, 9 runs: from 10 s (4 atoms, 512 k-points, light settings) to 56 s (8 atoms, 256 k-points, spin-polarised, light settings) on 4 vCPUs (Intel Xeon), summing to 4.1 min.", "Our DFT code, r²SCAN relaxation (4 atoms, 576 k-points, 5 steps): 18 s on 4 vCPUs (Intel Xeon).", "Our DFT code, r²SCAN relaxation (4 atoms, 3,388 k-points, 5 steps): 14 s on 16 vCPUs (Intel Xeon).", "Our DFT code, r²SCAN single point with band energies (4 atoms, 810 k-points, bands at 325 k-points): 26 s on 4 vCPUs (Intel Xeon).", "Our DFT code, r²SCAN single point with density of states (4 atoms, 2,250 k-points): 30 s on 4 vCPUs (Intel Xeon).", "Our DFT code, r²SCAN+SOC single point with density of states (4 atoms, 2,250 k-points): 31 s on 16 vCPUs (Intel Xeon).", "Together these used 34 vCPU-minutes."]}}